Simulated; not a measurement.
{"formula": "Ba3(BO3)(PO4)", "space_group": "P6_3mc", "property": "dielectric response", "method": {"name": "r²SCAN perturbation theory, at 0 K", "program": "dft", "known_error": "In our tests against measurements, in r²SCAN, electronic permittivities of main-group and closed-shell compounds were typically 4% too high (65 crystals), and static ones under 20 were 4% off (85, mostly measured at room temperature)."}, "notes": ["The indices and the reflectance, at normal incidence, hold well below the gap and above the vibrations, and the polarisability is by Clausius and Mossotti's relation. A single permittivity is a mean over directions, and the single index and the reflectance follow from the mean electronic permittivity. The principal indices are listed lowest first, and the birefringence is their spread.", "Tensors have x along a and y in the plane of a and b, and a Born tensor is that of the atom at its site's listed position, with a row for each direction of the field. An element's sites are numbered in the structure's order.", "The listed frequencies are harmonic, at Γ and transverse, with each degenerate set given once. Stability away from Γ wasn't calculated.", "The static permittivity is for a cell that keeps its shape, so it leaves out any part from a piezoelectric strain.", "The remaining notes are on the crystal's structure and ground state.", "The gap in r²SCAN is typically 20 to 30% too narrow, by our tests."], "structure": {"cell": {"a": 5.521, "c": 14.723}, "sites": [["Ba", "2a", 0, 0, 0], ["Ba", "2b", "1/3", "2/3", 0.1213], ["Ba", "2b", "1/3", "2/3", 0.8374], ["B", "2b", "1/3", "2/3", 0.4787], ["P", "2a", 0, 0, 0.2231], ["O", "2a", 0, 0, 0.3276], ["O", "6c", 0.1511, 0.8489, 0.6866], ["O", "6c", 0.4786, 0.5214, 0.478]], "relaxed_in": "r²SCAN", "starting_structure": "a calculated one from the Materials Project"}, "values": {"static_permittivity": 12.4, "electronic_permittivity": 2.99, "ionic_permittivity": 9.38, "refractive_index": 1.73, "principal_refractive_indices": [1.71, 1.738, 1.738], "birefringence": 0.029, "reflectance_below_the_gap": 0.071, "electronic_polarisability_Å3_per_formula_unit": 18.5, "static_permittivity_tensor": [[13.7, 0, 0], [0, 13.7, 0], [0, 0, 9.78]], "electronic_permittivity_tensor": [[3.02, 0, 0], [0, 3.02, 0], [0, 0, 2.92]], "born_charges_e": [{"site": "Ba1", "mean": 2.71, "tensor": [[2.75, 0, 0], [0, 2.75, 0], [0, 0, 2.61]]}, {"site": "Ba2", "mean": 2.7, "tensor": [[2.84, 0, 0], [0, 2.84, 0], [0, 0, 2.43]]}, {"site": "Ba3", "mean": 2.7, "tensor": [[2.44, 0, 0], [0, 2.44, 0], [0, 0, 3.21]]}, {"site": "B", "mean": 2.07, "tensor": [[2.99, 0, 0], [0, 2.99, 0], [0, 0, 0.24]]}, {"site": "P", "mean": 3.08, "tensor": [[2.86, 0, 0], [0, 2.86, 0], [0, 0, 3.5]]}, {"site": "O1", "mean": -1.85, "tensor": [[-1.25, 0, 0], [0, -1.25, 0], [0, 0, -3.06]]}, {"site": "O2", "mean": -1.77, "tensor": [[-1.96, 0.25, 0.05], [0.25, -1.67, -0.03], [0.13, -0.07, -1.67]]}, {"site": "O3", "mean": -2.03, "tensor": [[-2.59, 0.33, 0.01], [0.33, -2.21, 0], [0.04, -0.02, -1.31]]}], "infrared_active_frequencies_cm-1": [49, 91, 99, 107, 126, 139, 174, 177, 204, 223, 400, 548, 573, 590, 750, 903, 944, 1031, 1060, 1196], "permittivity_that_each_adds": [1.65, 0.47, 0.33, 0.36, 2.28, 0.08, 1.7, 1.02, 0.96, 0.01, 0.0, 0.09, 0.02, 0.04, 0.02, 0.0, 0.0, 0.12, 0.08, 0.17], "other_optical_frequencies_cm-1": [37, 38, 44, 55, 66, 92, 101, 112, 123, 129, 176, 205, 208, 208, 237, 266, 400, 548, 573, 597, 757, 903, 945, 1031, 1107, 1196], "highest_polar_longitudinal_frequency_cm-1": 1256}, "ground_state": {"method": "r²SCAN", "program": "dft", "energy_above_hull_meV_per_atom": 29, "magnetic_order": "none"}, "notes_on_the_results": {"notes": ["Of the 9.38 that the ions add to the mean permittivity, 2.28 comes from the vibration at 126 cm⁻¹ (kinetic energy 46% O, 43% Ba and 11% P), 1.70 from that at 174 cm⁻¹ (51% O and 35% Ba) and 1.65 from that at 49 cm⁻¹ (71% O and 27% Ba). The polar vibrations' mean frequency, weighted by what each adds and taken over inverse squares, is 93 cm⁻¹.", "The lowest optical vibration's kinetic energy is 100% O, and the highest one's 77% B and 23% O."]}, "run_times": {"this_property": ["r²SCAN DFPT Γ-point phonons, permittivity and Born charges with their ground state (24 atoms, 32 k-points, further k-points of its own for the field's response): 93 s on 16 vCPUs (AMD EPYC)."]}}